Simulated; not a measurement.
{"formula": "Ba4Pt3O9", "space_group": "P1", "property": "effective masses", "method": {"name": "r²SCAN without spin–orbit coupling or phonons, as the bare bands' conductivity masses, averaged over each edge's carriers at 300 K", "program": "The DFT code and BoltzTraP2 26.3.1"}, "notes": ["A carrier's mass is the harmonic mean over directions.", "The distance to the next band is the least at one k-point, among the states within 0.1 eV of the edge.", "Spin–orbit coupling on its heavy atoms can change the masses markedly.", "Values are capped at 50 mₑ. A heavier mass is only rough, and the interpolation's noise can make it far too light.", "Coordinates of k are in the reciprocal axes of the conventional cell.", "The remaining notes are on the crystal's structure and ground state.", "In our tests on compounds of Rh, Ir, Pd, Pt or Au with oxygen or a halogen, the gap in r²SCAN was typically 30 to 50% narrower than HSE06's, which may itself be too wide."], "caution": "Some of these results are doubtful; see the notes after them.", "structure": {"cell": {"a": 8.625, "b": 10.062, "c": 10.114, "alpha": 119.44, "beta": 90.03, "gamma": 90.05}, "sites": [["Ba", "1a", 0, 0, 0], ["Ba", "1a", 0.0003, 0.3587, 0.705], ["Ba", "1a", 0.006, 0.7058, 0.3456], ["Ba", "1a", 0.2496, 0.6862, 0.6761], ["Ba", "1a", 0.2521, 0.0129, 0.3415], ["Ba", "1a", 0.2564, 0.3415, 0.0135], ["Ba", "1a", 0.5007, 0.0079, 0.0282], ["Ba", "1a", 0.5036, 0.6773, 0.3383], ["Ba", "1a", 0.5048, 0.3824, 0.6806], ["Ba", "1a", 0.7521, 0.0374, 0.3664], ["Ba", "1a", 0.7526, 0.6886, 0.6647], ["Ba", "1a", 0.7549, 0.3225, 0.0172], ["Pt", "1a", 0.0909, 0.6788, 0.003], ["Pt", "1a", 0.172, 0.0162, 0.6704], ["Pt", "1a", 0.3327, 0.3379, 0.3362], ["Pt", "1a", 0.4133, 0.6797, 0.0039], ["Pt", "1a", 0.5103, 0.0922, 0.7504], ["Pt", "1a", 0.6562, 0.34, 0.3395], ["Pt", "1a", 0.7518, 0.6815, 0.084], ["Pt", "1a", 0.8486, 0.0175, 0.6725], ["Pt", "1a", 0.9945, 0.4174, 0.4133], ["O", "1a", 0.0092, 0.8675, 0.6677], ["O", "1a", 0.0095, 0.0331, 0.53], ["O", "1a", 0.0118, 0.1699, 0.8375], ["O", "1a", 0.1759, 0.4795, 0.326], ["O", "1a", 0.1798, 0.3459, 0.4903], ["O", "1a", 0.2197, 0.1638, 0.1708], ["O", "1a", 0.2509, 0.8271, 0.0068], ["O", "1a", 0.2527, 0.5301, 0.8586], ["O", "1a", 0.2538, 0.6741, 0.1567], ["O", "1a", 0.2846, 0.8511, 0.4972], ["O", "1a", 0.3269, 0.0077, 0.8136], ["O", "1a", 0.327, 0.1707, 0.6794], ["O", "1a", 0.4942, 0.1979, 0.3554], ["O", "1a", 0.4948, 0.5036, 0.4872], ["O", "1a", 0.4963, 0.3361, 0.188], ["O", "1a", 0.5272, 0.69, 0.8354], ["O", "1a", 0.5644, 0.828, 0.1615], ["O", "1a", 0.5699, 0.5312, 0.0076], ["O", "1a", 0.6947, 0.0091, 0.8182], ["O", "1a", 0.6963, 0.178, 0.6872], ["O", "1a", 0.7307, 0.8528, 0.4996], ["O", "1a", 0.774, 0.1623, 0.1764], ["O", "1a", 0.8071, 0.3567, 0.5009], ["O", "1a", 0.8112, 0.4866, 0.3331], ["O", "1a", 0.9348, 0.5326, 0.0115], ["O", "1a", 0.9387, 0.8311, 0.155], ["O", "1a", 0.9765, 0.6792, 0.831]], "relaxed_in": "r²SCAN", "starting_structure": "a calculated one from the Materials Project"}, "values": {"electron_mass_mₑ": 5.0, "electron_masses_by_direction_mₑ": {"at 5° from the normal to the bc plane": 2.5, "at 6° from c": 7.0, "at 7° from the normal to the ac plane": 16}, "electron_density_of_states_mass_mₑ": 4.9, "effective_density_of_conduction_states_at_300_K_per_cm3": 2.7e+20, "conduction_bottom_at": "Γ", "distance_to_the_next_conduction_band_eV": 0.01, "hole_mass_mₑ": 6.0, "hole_masses_by_direction_mₑ": {"along a": 2.2, "at 2° from [011]": 28, "at 2° from [01−1]": "over 50"}, "hole_density_of_states_mass_mₑ": 6.4, "effective_density_of_valence_states_at_300_K_per_cm3": 4.1e+20, "valence_top_at": "zone-boundary point k = (0.5, 0, −0.5)", "distance_to_the_next_valence_band_eV": 0.02}, "ground_state": {"method": "r²SCAN", "program": "dft", "energy_above_hull_meV_per_atom": 0, "magnetic_order": "none"}, "notes_on_the_results": {"notes": ["Holes, whose edge lies at the zone-boundary point k = (0.5, 0, −0.5): 2.23 mₑ along a, 28.1 at 2° from [011] and 59 at 2° from [01−1], with a harmonic mean of 5.99. Their density-of-states mass, with all bands and valleys, is 6.41 mₑ. At the edge's own wavevector, the next band lies 0.07 eV lower. Among the states within 0.1 eV of the edge, that vertical distance falls to about 0.02 eV."], "on_the_method": {"known_error": "We have no test on bands as narrow as its electrons' and holes', whose masses depend strongly on the functional, and whose real carriers often hop as small polarons."}}, "run_times": {"this_property": ["r²SCAN single point with band energies, 5 runs (48 atoms, 18 k-points): from 40 s (bands at 36 k-points) to 6.9 min (bands at 320 k-points) on 16 vCPUs (AMD EPYC), summing to 22 min.", "BoltzTraP2, band interpolation and Boltzmann transport (48 atoms, 18 bands, 519 irreducible k-points): 6 s on 4 vCPUs (AMD EPYC).", "Together these used 5.8 vCPU-hours."]}}